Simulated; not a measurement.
{"formula": "C6H16CoN10O8", "space_group": "P-1", "property": "magnetic ordering temperature, exchange couplings and magnons", "method": {"name": "r²SCAN+rVV10 fit to collinear orders' energies, with a classical Monte Carlo", "program": "The DFT code and UppASD 6.0.2", "known_error": "On insulators in our tests, it came within a quarter of the measured ordering temperature for 8 of 17, and was mostly too high."}, "notes": ["These values belong to the calculated collinear order, which may well not be the real one, and another order would have others.", "The couplings are from the energies of collinear orders, with the relaxed crystal held. 14 runs were made, in cells of up to 82 atoms. The k-meshes have 16 to 18 points.", "The model leaves out anisotropy, which can hold a collinear order against a small gain.", "The Curie–Weiss temperature is much rougher than an ordering temperature, and can have the wrong sign where couplings compete.", "A coupling's neighbours are the number of such pairs that an atom of its first site has, on average.", "With the same couplings, quantum spins S would have mean-field and Curie–Weiss temperatures (S + 1)/S times as large as these classical ones.", "The remaining notes are on the crystal's structure and ground state.", "Without a U, the gap in r²SCAN+rVV10 of a compound with moments on an open d shell can be several times too narrow.", "r²SCAN+rVV10 can choose the wrong magnetic order, or give one to a crystal that really has none."], "caution": "Some of these results are doubtful; see the notes after them.", "structure": {"cell": {"a": 5.994, "b": 6.334, "c": 9.281, "alpha": 80.98, "beta": 85.09, "gamma": 77.44}, "sites": [["Co", "1a", 0, 0, 0], ["C", "2i", 0.2729, 0.2817, 0.4542], ["C", "2i", 0.4255, 0.4176, 0.2064], ["C", "2i", 0.4316, 0.7917, 0.8429], ["O", "2i", 0.1171, 0.9002, 0.2094], ["O", "2i", 0.1968, 0.2465, 0.9508], ["O", "2i", 0.2688, 0.7657, 0.9328], ["O", "2i", 0.4829, 0.9732, 0.7924], ["N", "2i", 0.0276, 0.3922, 0.282], ["N", "2i", 0.0719, 0.2364, 0.5079], ["N", "2i", 0.0721, 0.6916, 0.6021], ["N", "2i", 0.2472, 0.3776, 0.3145], ["N", "2i", 0.4652, 0.2486, 0.5247], ["H", "2i", 0.0359, 0.8719, 0.305], ["H", "2i", 0.1169, 0.377, 0.8908], ["H", "2i", 0.2478, 0.9639, 0.2215], ["H", "2i", 0.3164, 0.1712, 0.8857], ["H", "2i", 0.3483, 0.5245, 0.1118], ["H", "2i", 0.3859, 0.73, 0.5321], ["H", "2i", 0.4759, 0.1388, 0.6177], ["H", "2i", 0.4619, 0.4975, 0.7488]], "relaxed_in": "r²SCAN+rVV10", "starting_structure": "a measured one from the Crystallography Open Database"}, "values": {"curie_temperature_K": null, "mean_field_temperature_K": null, "curie_weiss_temperature_K": -0.45, "model_keeps_the_order": false, "magnon_bandwidth_meV": null, "mean_spins_with_what_they_induce_μB": {"Co": 3.0}, "chief_couplings": [{"pair": "Co–Co", "distance_Å": 5.99, "neighbours": 2, "J_meV": -0.01}, {"pair": "Co–Co", "distance_Å": 6.33, "neighbours": 2, "J_meV": -0.05}]}, "ground_state": {"method": "r²SCAN+rVV10", "program": "dft", "energy_above_hull_meV_per_atom": 172, "magnetic_order": "ferromagnetic", "kind_of_order_is_decided_in_this_method": false}, "notes_on_the_results": {"notes": ["They are fitted to E = −Σ J e·e over pairs of unit vectors, so a positive J favours parallel spins. There are 4 couplings, out to 9.3 Å, which take in those of longer bonds. Of the couplings, 2 are too small to tell from none, and taken as none. The fit misses the energies by 0.00 meV per spin, where those energies span 0.12 meV per spin. One of the orders lies 0.12 meV per spin below the calculated order.", "All of one atom's couplings add up to: Co −0.12 meV.", "Cooled in UppASD, the model ends in a spiral or canted state, 0.12 meV per spin below this order. In that state the Co–Co pairs at 5.99 Å that are parallel in this order have a mean cosine of −1.00, and the Co–Co pairs at 6.33 Å that are parallel in this order have a mean cosine of −1.00.", "In a classical Monte Carlo (UppASD) the cooled state orders at 0.14 K, against 0.45 K in mean field. Since that state isn't the collinear order that was calculated, neither of its temperatures is given as a value. In one direction its order has next to no stiffness, since its layers or chains are hardly coupled or since couplings cancel, and a lone layer or chain of such spins never quite orders. So the Monte Carlo's figure is only an estimate: the temperature at which the order spreads across the finite sample that was simulated, or across one of its layers. Whether and where the real crystal orders would depend on its anisotropy and on quantum fluctuations, which are left out.", "The remaining notes are on the crystal's structure and ground state.", "Its volume ends 6% smaller than in the measured structure from which it began. The calculation leaves out thermal and zero-point expansion.", "The magnetic order is undecided, since the lowest states are too close to rank with confidence."]}, "run_times": {"this_property": ["r²SCAN+rVV10 single point, 14 runs (82 atoms, spin-polarised): from 25 s to 66 s (both of those: 16 k-points) on 16 vCPUs (Intel Xeon), summing to 8.0 min.", "UppASD, classical Heisenberg Monte Carlo temperature scan with the model's ground state (1 spin and 2 couplings per cell, supercells of some thousands of spins): 44 s on 16 vCPUs (AMD EPYC).", "Together these used 2.3 vCPU-hours."]}}